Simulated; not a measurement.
{"formula": "Dy2MgSi2", "space_group": "P4/mbm", "property": "Bader charges", "method": {"name": "r²SCAN, with Bader's analysis of the density", "program": "our DFT code", "known_error": "In our tests on ten compounds of lanthanides with 4f in the core, our DFT code's charge on the lanthanide was 0.03 to 0.08 e higher than VASP's, and no other element's differed by more."}, "notes": ["A Bader charge is not an oxidation state: in a salt it's usually smaller, and in an alloy it also counts how the atoms share the space.", "Our own script averages the atoms' charges, and gives any maximum of the density on a bond between two like atoms of a non-metal or metalloid to those atoms.", "Electrons between the atoms, as in an electride, count as an atom's unless the density has a maximum there.", "The remaining notes are on the crystal's structure and ground state.", "Dy is calculated as trivalent, with its 4f electrons held in the core, so their moment and levels are left out. Its PAW file is pslibrary's, regenerated with an added f projector that was set by agreement with VASP."], "structure": {"cell": {"a": 7.155, "c": 4.209}, "sites": [["Dy", "4g", 0.1784, 0.6784, 0], ["Mg", "2b", 0, 0, 0.5], ["Si", "4h", 0.3825, 0.8825, 0.5]], "relaxed_in": "r²SCAN", "starting_structure": "a measured one from the Crystallography Open Database"}, "values": {"mean_charges_e": {"Dy": 1.38, "Mg": 1.04, "Si": -1.9}, "mean_basin_volumes_Å3": {"Dy": 18.6, "Mg": 11.7, "Si": 29.5}}, "ground_state": {"method": "r²SCAN", "program": "our DFT code", "energy_above_hull_meV_per_atom": 0, "magnetic_order_without_4f_moments": "none"}, "run_times": {"this_property": ["Our DFT code, r²SCAN single point with Bader charges (10 atoms, 400 k-points): 24 s on 4 vCPUs (AMD EPYC)."]}}